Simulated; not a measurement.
{"formula": "CaGeO3", "space_group": "P-1", "property": "Seebeck coefficient against doping and temperature", "of": {"carriers": "electrons"}, "method": {"name": "Boltzmann equation at a constant relaxation time, on r²SCAN's bands with spin–orbit coupling", "program": "The DFT code and BoltzTraP2 26.3.1"}, "notes": ["BoltzTraP2 interpolated the bands from 189 k-points that symmetry leaves distinct, and misses further points near the edges by about 2 meV.", "Each mass is that of one parabolic band with as many electrons and the same conductivity or Seebeck coefficient.", "The values without an axis are for grains of all orientations side by side. In so low a symmetry the axes are the conductivity's principal ones, which are found anew at each doping and temperature.", "While one sign of carrier conducts, the coefficient depends on how the relaxation time changes with energy, and not on its length. The second set of values has scattering in proportion to the density of states, which in doped crystals missed measurements by more, nearly always falling short, and sometimes had the wrong sign.", "The highest power factor is sought among the dopings of 10¹⁷ to 10²¹ per cm³ that give the coefficient the carriers' own sign, and leave the Fermi level within 0.5 eV of the gap.", "Doping only moves the Fermi level in the static crystal's bands, which is crude at 10²¹ per cm³. Phonon drag and polarons are left out, and whether the crystal can be so doped or so heated isn't calculated.", "The remaining notes are on the crystal's structure and ground state.", "A real form can lie above another if it is made at high pressure or temperature. DFT can also misrank two forms, as r²SCAN puts rutile above anatase, and hcp Co above bcc.", "The gap in r²SCAN is typically 20 to 30% too narrow, by our tests."], "caution": "Some of these results are doubtful; see the notes after them.", "values": {"net_doping_per_cm3": [1e+18, 1e+19, 1e+20, 1e+21], "seebeck_coefficient_microvolt_per_K": {"300 K": [-394, -204, -64, null], "600 K": [-484, -289, -118, null], "900 K": [-538, -342, -160, null]}, "seebeck_coefficient_with_scattering_by_density_of_states_microvolt_per_K": {"300 K": [-344, -161, -40, null], "600 K": [-434, -241, -80, null], "900 K": [-486, -290, -114, null]}, "seebeck_coefficient_by_axis_microvolt_per_K": {"best conducting": {"300 K": [-394, -204, -64, null], "600 K": [-484, -289, -118, null], "900 K": [-538, -342, -160, null]}, "second": {"300 K": [-394, -204, -64, null], "600 K": [-484, -289, -118, null], "900 K": [-538, -342, -160, null]}, "third": {"300 K": [-394, -204, -64, null], "600 K": [-484, -289, -118, null], "900 K": [-538, -342, -160, null]}}, "conductivity_over_relaxation_time_1e18_per_ohm_m_s": {"300 K": [0.06, 0.59, 5.6, null], "600 K": [0.058, 0.57, 5.5, null], "900 K": [0.056, 0.55, 5.3, null]}, "conductivity_over_relaxation_time_by_axis_1e18_per_ohm_m_s": {"best conducting": {"300 K": [0.061, 0.6, 5.7, null], "600 K": [0.059, 0.58, 5.6, null], "900 K": [0.057, 0.56, 5.4, null]}, "second": {"300 K": [0.06, 0.59, 5.6, null], "600 K": [0.057, 0.57, 5.5, null], "900 K": [0.055, 0.55, 5.3, null]}, "third": {"300 K": [0.059, 0.59, 5.6, null], "600 K": [0.057, 0.57, 5.4, null], "900 K": [0.055, 0.55, 5.3, null]}}, "fermi_level_above_the_conduction_band_bottom_eV": {"300 K": [-0.05, 0.02, 0.16, null], "600 K": [-0.16, -0.04, 0.15, null], "900 K": [-0.29, -0.11, 0.12, null]}, "conductivity_mass_in_electron_masses": {"300 K": [0.47, 0.47, 0.5, null], "600 K": [0.49, 0.49, 0.51, null], "900 K": [0.51, 0.51, 0.53, null]}, "seebeck_mass_in_electron_masses": {"300 K": [0.46, 0.46, 0.47, null], "600 K": [0.47, 0.47, 0.47, null], "900 K": [0.47, 0.47, 0.48, null]}, "highest_power_factor_over_relaxation_time_1e10_W_per_m_K2_s": {"300 K": 2.8, "600 K": 7.7, "900 K": 14}, "doping_at_that_power_factor_per_cm3": {"300 K": 3e+19, "600 K": 8e+19, "900 K": 1e+20}, "seebeck_coefficient_at_that_power_factor_microvolt_per_K": {"300 K": -130, "600 K": -134, "900 K": -134}, "gap_of_these_bands_eV": 4.28}, "structure": {"cell": {"a": 7.301, "b": 7.543, "c": 8.135, "alpha": 103.48, "beta": 94.69, "gamma": 90.11}, "sites": [["Ca", "2i", 0.0305, 0.2536, 0.0124], ["Ca", "2i", 0.2586, 0.9268, 0.7078], ["Ca", "2i", 0.2613, 0.426, 0.7084], ["Ge", "2i", 0.2221, 0.5558, 0.3223], ["Ge", "2i", 0.2251, 0.1063, 0.3184], ["Ge", "2i", 0.4466, 0.7738, 0.0945], ["O", "2i", 0.026, 0.5735, 0.192], ["O", "2i", 0.0278, 0.0239, 0.1883], ["O", "2i", 0.2252, 0.6373, 0.538], ["O", "2i", 0.2304, 0.1267, 0.5321], ["O", "2i", 0.2594, 0.3197, 0.2707], ["O", "2i", 0.2892, 0.7257, 0.9194], ["O", "2i", 0.3165, 0.2292, 0.904], ["O", "2i", 0.4186, 0.6296, 0.2387], ["O", "2i", 0.421, 0.9969, 0.2261]], "relaxed_in": "r²SCAN", "starting_structure": "a measured one from the Crystallography Open Database"}, "ground_state": {"method": "r²SCAN", "program": "dft", "energy_above_hull_meV_per_atom": 12, "magnetic_order": "none"}, "notes_on_the_results": {"notes": ["The bands have a gap of 4.28 eV, against a gap of 4.28 eV without spin–orbit coupling.", "Within 0.3 eV of their bottom, the conduction bands have minima at Γ (one valley).", "A null Seebeck coefficient at one doping is where the Fermi level would lie over 0.5 eV beyond the gap, which wasn't calculated.", "The remaining notes are on the crystal's structure and ground state.", "The crystal lies 12 meV per atom above another structure of this formula, one from the Materials Project in space group I4_1/a."], "on_the_method": {"known_error": "In our only tests with gaps over 1 eV in r²SCAN, on three oxides and TiCoSb, whose gaps reach 2.2 eV, it fell short of all 14 measured coefficients, typically by a third."}}, "run_times": {"this_property": ["r²SCAN+SOC single point with band energies, 3 runs (30 atoms, 24 k-points): from 61 s (bands at 50 k-points) to 2.2 min (bands at 117 k-points) on 16 vCPUs, summing to 5.0 min.", "BoltzTraP2, band interpolation and Boltzmann transport (30 atoms, 27 bands, 189 irreducible k-points): 8 s on 4 vCPUs (Intel Xeon).", "BoltzTraP2, band interpolation and search for valleys (30 atoms, 27 bands, 189 irreducible k-points): 3 s on 4 vCPUs (Intel Xeon).", "Together these used 81 vCPU-minutes."]}}